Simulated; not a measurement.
{"formula": "Sc3Zn", "space_group": "P6_3/mmc", "property": "altermagnetism and spin splitting", "method": {"name": "r²SCAN", "program": "dft", "known_error": "Its classing of a given order agreed with a second analysis for all 137 antiferromagnets in our tests, so it is as sure as the calculated order and structure."}, "caution": "The crystal's structure or ground state is in some doubt; see the notes after the results.", "structure": {"cell": {"a": 6.223, "c": 5.066}, "sites": [["Sc", "6h", 0.8283, 0.6566, 0.25], ["Zn", "2c", "1/3", "2/3", 0.25]], "relaxed_in": "r²SCAN", "starting_structure": "a calculated one from the Alexandria database"}, "values": {"is_altermagnet": false, "largest_spin_moment_within_a_sphere_μB": 0.3}, "ground_state": {"method": "r²SCAN", "program": "dft", "energy_above_hull_meV_per_atom": 85, "magnetic_order": "antiferromagnetic", "kind_of_order_is_decided_in_this_method": false}, "notes_on_the_results": {"notes": ["In the calculated order, spins are parallel out to 3.02 Å, and opposed in 1/3 of the Sc–Sc pairs at 3.14 Å and in 2/3 at 3.21 Å. The real crystal's pattern can be another.", "It isn't an altermagnet, since a translation takes one spin's atoms to the other's, which makes the two spins' bands the same at every k-point. None of the orders that were searched is one.", "The remaining notes are on the crystal's structure and ground state.", "Learned potentials relaxed some other structures of this formula and put them higher, and DFT didn't calculate them, so one may still be lower.", "The magnetic order is undecided, since the lowest states are too close to rank with confidence. DFT often gives a metal weak moments that the real one lacks, so this one's may not be real."]}}